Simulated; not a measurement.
{"formula": "MgCdTe2", "space_group": "Pmc2_1", "property": "Seebeck coefficient against doping and temperature", "of": {"carriers": "electrons"}, "method": {"name": "Boltzmann equation at a constant relaxation time, on HSE06's bands with spin–orbit coupling, as our own script fitted them to its levels and r²SCAN's", "program": "The DFT code and BoltzTraP2 26.3.1"}, "notes": ["BoltzTraP2 interpolated the bands from 123 k-points that symmetry leaves distinct, and misses further points near the edges by about 2 meV.", "Each mass is that of one parabolic band with as many electrons and the same conductivity or Seebeck coefficient.", "The values without an axis are for grains of all orientations side by side.", "While one sign of carrier conducts, the coefficient depends on how the relaxation time changes with energy, and not on its length. The second set of values has scattering in proportion to the density of states, which in doped crystals missed measurements by more, nearly always falling short, and sometimes had the wrong sign.", "Doping only moves the Fermi level in the static crystal's bands, which is crude at 10²¹ per cm³. Phonon drag and polarons are left out, and whether the crystal can be so doped or so heated isn't calculated.", "The remaining notes are on the crystal's structure and ground state.", "The gap in r²SCAN+rVV10 is typically 20 to 30% too narrow, by our tests.", "With spin–orbit coupling a gap in r²SCAN+rVV10 is usually too narrow, so it needn't be nearer the real one than the gap without."], "caution": "Some of these results are doubtful; see the notes after them.", "structure": {"cell": {"a": 4.588, "b": 7.908, "c": 7.498}, "sites": [["Mg", "2a", 0, 0.1665, 0], ["Cd", "2b", 0.5, 0.3332, 0.4986], ["Te", "2a", 0, 0.1639, 0.6283], ["Te", "2b", 0.5, 0.3293, 0.1211]], "relaxed_in": "r²SCAN+rVV10", "starting_structure": "a calculated one from the Alexandria database"}, "values": {"net_doping_per_cm3": [1e+18, 1e+19, 1e+20, 1e+21], "seebeck_coefficient_microvolt_per_K": {"300 K": [-257, -96, -25, null], "600 K": [-347, -164, -53, null], "900 K": [-404, -216, -90, null]}, "seebeck_coefficient_with_scattering_by_density_of_states_microvolt_per_K": {"300 K": [-208, -61, -5, null], "600 K": [-292, -116, -8, null], "900 K": [-343, -156, -16, null]}, "seebeck_coefficient_by_axis_microvolt_per_K": {"a": {"300 K": [-257, -96, -26, null], "600 K": [-348, -166, -58, null], "900 K": [-407, -219, -100, null]}, "b": {"300 K": [-257, -95, -24, null], "600 K": [-346, -164, -54, null], "900 K": [-404, -216, -97, null]}, "c": {"300 K": [-257, -95, -24, null], "600 K": [-346, -163, -47, null], "900 K": [-401, -212, -73, null]}}, "conductivity_over_relaxation_time_1e18_per_ohm_m_s": {"300 K": [0.17, 1.6, 12, null], "600 K": [0.16, 1.6, 12, null], "900 K": [0.15, 1.5, 11, null]}, "conductivity_over_relaxation_time_by_axis_1e18_per_ohm_m_s": {"a": {"300 K": [0.18, 1.7, 13, null], "600 K": [0.17, 1.6, 13, null], "900 K": [0.16, 1.5, 12, null]}, "b": {"300 K": [0.16, 1.5, 11, null], "600 K": [0.15, 1.4, 10, null], "900 K": [0.14, 1.3, 10, null]}, "c": {"300 K": [0.18, 1.7, 13, null], "600 K": [0.17, 1.6, 12, null], "900 K": [0.16, 1.5, 11, null]}}, "fermi_level_above_the_conduction_band_bottom_eV": {"300 K": [-0.01, 0.1, 0.41, null], "600 K": [-0.08, 0.08, 0.4, null], "900 K": [-0.17, 0.03, 0.37, null]}, "conductivity_mass_in_electron_masses": {"300 K": [0.16, 0.17, 0.23, null], "600 K": [0.17, 0.18, 0.24, null], "900 K": [0.19, 0.19, 0.25, null]}, "seebeck_mass_in_electron_masses": {"300 K": [0.15, 0.16, 0.18, null], "600 K": [0.16, 0.16, 0.19, null], "900 K": [0.17, 0.17, 0.23, null]}, "highest_power_factor_over_relaxation_time_1e10_W_per_m_K2_s": {"300 K": 1.6, "600 K": 4.3, "900 K": 14}, "doping_at_that_power_factor_per_cm3": {"300 K": 5e+18, "600 K": 2e+19, "900 K": 2e+20}, "seebeck_coefficient_at_that_power_factor_microvolt_per_K": {"300 K": -134, "600 K": -134, "900 K": -87}, "with_a_coefficient_of_at_least_100_microvolt_per_K": {"highest_power_factor_over_relaxation_time_1e10_W_per_m_K2_s": {"900 K": 8.3}, "doping_at_that_power_factor_per_cm3": {"900 K": 7e+19}, "seebeck_coefficient_at_that_power_factor_microvolt_per_K": {"900 K": -101}}, "gap_of_these_bands_eV": 2.14}, "ground_state": {"method": "r²SCAN+rVV10", "program": "dft", "energy_above_hull_meV_per_atom": 4, "magnetic_order": "none"}, "notes_on_the_results": {"notes": ["The bands are r²SCAN's, corrected by a fit to HSE06's own levels at 39 k-points. Near the edges the fit misses a point that is left out of it by about 1 meV, on average.", "The bands have a gap of 2.14 eV, against a gap of 1.86 eV in r²SCAN with spin–orbit coupling.", "Within 0.3 eV of their bottom, the conduction bands have minima at Γ (one valley).", "A null Seebeck coefficient at one doping is where the Fermi level would lie over 0.5 eV beyond the gap, which wasn't calculated.", "The highest power factor is sought among the dopings of 10¹⁷ to 10²¹ per cm³ that give the coefficient the carriers' own sign, and leave the Fermi level within 0.5 eV of the gap. At 900 K it is still rising at one of those limits. At 900 K its coefficient is under 100 μV/K in size, so the carriers' own conduction of heat would leave a poor thermoelectric."], "on_the_method": {"known_error": "In our only tests with gaps over 1 eV in r²SCAN, on three oxides and TiCoSb, whose gaps reach 2.2 eV, it fell short of all 14 measured coefficients, typically by a third."}}, "run_times": {"this_property": ["r²SCAN single point, 2 runs (8 atoms): 8 s (45 k-points) and 16 s (144 k-points) on 4 vCPUs (AMD EPYC).", "r²SCAN single point with band energies, 2 runs (8 atoms, 45 k-points): 9 s (bands at 4 k-points) and 16 s (bands at 48 k-points) on 4 vCPUs (AMD EPYC).", "r²SCAN+SOC single point with band energies, 6 runs (8 atoms, 45 k-points): from 12 s (bands at 9 k-points) to 29 s (bands at 60 k-points) on 16 vCPUs (AMD EPYC), summing to 1.8 min.", "Gaussian-process model of a hybrid's correction to the bands, 3 runs: 1 to 2 s each on 4 vCPUs (AMD EPYC), summing to 5 s.", "HSE06+SOC single point with band energies, 2 runs (8 atoms, 16 k-points, light settings): 3.8 min (bands at 12 k-points) and 4.8 min (bands at 18 k-points) on 16 vCPUs (AMD EPYC).", "BoltzTraP2, band interpolation and Boltzmann transport (8 atoms, 14 bands, 123 irreducible k-points): 16 s on 4 vCPUs (AMD EPYC).", "BoltzTraP2, band interpolation and search for valleys (8 atoms, 14 bands, 123 irreducible k-points): 9 s on 4 vCPUs (AMD EPYC).", "Together these used 2.9 vCPU-hours."]}}